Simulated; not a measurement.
{"formula": "SbP5O14", "space_group": "Pnma", "property": "point defect", "of": {"defect": "Sn on Sb's site"}, "method": {"name": "DD-RSH-CAM supercell at one k-point, with the atoms held where r²SCAN left them after a search in PBEsol, and corrected for its size", "program": "VASP 6.6.1, with our DFT code for the band gap and the permittivities, and pydefect 0.10.1 for the correction", "known_error": "Seventeen donors' levels were 0.19 eV from measured ones on average, but the six deeper than 0.1 eV were 0.4 off and the worst 1.7."}, "notes": ["Charges from +1 to −1 were calculated, in a supercell of 80 atoms whose images lie 8.7 Å apart. There, at one mean-value k-point, away from Γ, VASP relaxed nine defect structures with PBEsol, and then, with r²SCAN, the best at each charge that the defect held. A relaxation stops, often at its first step in the second functional, once it is predicted to gain under 4 meV more in the first or 8 meV in the second, and that gain is counted. One that runs out of steps may have up to 50 meV left. The size correction (after Kumagai and Oba) uses a static permittivity of 11 to 21 by axis.", "Only the nearest neighbours are listed, so longer bonds may be left out.", "In our tests on nine oxides of Zn, Cd or main-group metals, DD-RSH-CAM's gap was always wider than the measured one, by 0.7 eV on average. So this gap may be too wide, and levels may lie nearer one edge or both than is given.", "The remaining notes are on the crystal's structure and ground state.", "The gap in r²SCAN is typically 20 to 30% too narrow, by our tests.", "With spin–orbit coupling a gap in r²SCAN is usually too narrow, so it needn't be nearer the real one than the gap without."], "caution": "Some of these results are doubtful; see the notes after them.", "values": {"host_band_gap_eV": 8.29, "stable_charges": [1, 0, -1], "transition_levels": [{"charges": "+1/0", "above_valence_band_eV": 3.46, "below_conduction_band_eV": 4.84}, {"charges": "0/-1", "above_valence_band_eV": 3.86, "below_conduction_band_eV": 4.44}]}, "structure": {"cell": {"a": 8.739, "b": 12.884, "c": 9.117}, "sites": [["Sb", "4c", 0.0207, 0.25, 0.083], ["P", "4c", 0.435, 0.25, 0.0056], ["P", "8d", 0.0029, 0.582, 0.2999], ["P", "8d", 0.248, 0.5652, 0.7721], ["O", "4c", 0.2768, 0.25, 0.9492], ["O", "4c", 0.4707, 0.25, 0.165], ["O", "8d", 0.0059, 0.6305, 0.156], ["O", "8d", 0.0296, 0.1536, 0.5641], ["O", "8d", 0.1248, 0.5026, 0.6755], ["O", "8d", 0.1511, 0.1161, 0.1617], ["O", "8d", 0.1559, 0.526, 0.3491], ["O", "8d", 0.1737, 0.6259, 0.8893]], "relaxed_in": "r²SCAN", "starting_structure": "a guess, made by putting other elements into another crystal's structure, and relaxing or resizing it with learned potentials"}, "ground_state": {"method": "r²SCAN", "program": "our DFT code", "energy_above_hull_meV_per_atom": 0, "magnetic_order": "none"}, "notes_on_the_results": {"notes": ["VASP then ran DD-RSH-CAM on three of the defect's structures and on the perfect cell, with the atoms held. Those are the states that were stable in r²SCAN or might become so, and the hybrid hasn't tested any other charge. The valence-band top is the perfect cell's highest level, moved by r²SCAN's step from its k-point to the true top, and the gap of 8.3 eV is DD-RSH-CAM's by our DFT code. These values leave out spin–orbit coupling, which narrows the ground state's gap by 0.14 eV. DD-RSH-CAM's share of exact exchange falls from 100% at short range to 35% at long range, which is the inverse of the crystal's electronic permittivity, and is half way between at 0.4 Å.", "As the Fermi level rises through the gap, the defect's charge goes from +1 to 0, then −1. (+1/0) lies 3.46 eV above the valence-band top and 4.84 eV below the conduction-band bottom. (0/−1) lies 3.86 eV above the valence-band top and 4.44 eV below the conduction-band bottom.", "Counting from the valence-band top, the study from r²SCAN's energies, in HSE06's gap of 6.3 eV, has (+1/0) at 2.50 eV; (0/−1) at 2.77 eV. That puts (+1/0) 3.82 eV and (0/−1) 3.55 eV below HSE06's conduction-band bottom.", "At a charge of −1, it has 8 O at 2.38 to 2.67 Å, where Sb had 8 O at 2.19 to 2.68 Å. At a charge of 0, with one unpaired electron and 63% of the atoms' spin on one Sn, it has 8 O at 2.18 to 2.62 Å, where Sb had 8 O at 2.19 to 2.68 Å. At a charge of +1, it has 7 O at 2.10 to 2.32 Å, where Sb had 6 O at 2.19 to 2.55 Å (of which 1 O is now 2.65 Å away).", "At a charge of −1, DD-RSH-CAM leaves a force of 0.8 eV/Å, net of any in the perfect cell, on an atom, so that state might gain up to some tenths of an eV by relaxing.", "The remaining notes are on the crystal's structure and ground state.", "The ground state's band edges weren't searched for again with spin–orbit coupling, so its gap with that may be too wide."]}, "run_times": {"this_property": ["Our DFT code, r²SCAN DFPT permittivity and Born charges with their ground state (80 atoms, 12 k-points, further k-points of its own for the field's response): 84 s on 16 vCPUs (Intel Xeon).", "Our DFT code, RPA@r²SCAN dielectric matrix at one q-point with its ground state (80 atoms, 1 k-point, 4,282 empty bands, 100 eV screening cutoff): 6.4 min on 16 vCPUs (Intel Xeon).", "Our DFT code, DD-RSH-CAM single point (80 atoms, 4 k-points): 3.5 min on 32 vCPUs (Intel Xeon).", "Our DFT code, DD-RSH-CAM's screened stand-in single point with band energies (80 atoms, 4 k-points, bands at 2 k-points): 6.1 min on 32 vCPUs (Intel Xeon).", "Our DFT code, r²SCAN single point (80 atoms, 12 k-points): 10 s on 16 vCPUs (AMD EPYC).", "Our DFT code, HSE06 single point with band energies (80 atoms, 4 k-points, bands at 2 k-points): 5.6 min on 32 vCPUs (Intel Xeon).", "Our DFT code, r²SCAN single point with band energies (80 atoms, 24 k-points, bands at 4 k-points): 55 s on 16 vCPUs (Intel Xeon).", "Our DFT code, r²SCAN DFPT Γ-point phonons, permittivity and Born charges with their ground state (80 atoms, 12 k-points, further k-points of its own for the field's response): 4.3 min on 16 vCPUs (AMD EPYC).", "pydefect, finite-size charge corrections, 10 runs: 2 to 3 s each on 4 vCPUs (AMD EPYC), summing to 27 s.", "Its runs, timed or not, include those on the perfect crystal, and the semilocal search for the defect's structures."]}}